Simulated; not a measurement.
{"material": "amorphous Si₇₃Ca₂₇ oxide", "nominal_atomic_percent": {"Ca": 9.89, "O": 63.37, "Si": 26.74}, "how_its_cells_were_made": "The learned potential PET-MAD-S 1.6 cooled 6 melts of about 101 atoms (starting temperature 3500 to 4300 K) at 77 to 95 K/ps, with its pressure corrected to DFT's, to 45% of their starting temperature, and then to 300 K in a few ps. VASP, in r²SCAN+rVV10 without spin, then relaxed each glass's atoms and volume at 0 K. Springs kept the hot anions from pairing. So fast a quench leaves more disorder than a real glass has, and the composition may really crystallise or unmix.", "cell": "Number 4 of 6. One cell's values scatter about the glass's.", "atoms_in_the_cell": {"Ca": 10, "O": 64, "Si": 27}, "structure": {"method": "A learned potential's quench, last relaxed in r²SCAN+rVV10 by our DFT code.", "cubic_cell_side_angstrom": 11.13, "positions_angstrom": {"Ca": [[10.85, 5.13, 2.4], [5.2, 10.93, 9.16], [10.48, 8.68, 3.68], [7.7, 6.14, 4.82], [9.6, 5.42, 9.79], [1.11, 10.78, 9.42], [0.65, 10.09, 6.24], [7.25, 3.25, 10.41], [8.15, 0.14, 6.31], [2.48, 6.61, 4.81]], "O": [[9.24, 3.22, 9.44], [2.04, 0.28, 7.35], [1.47, 8.92, 0.08], [3.98, 4.52, 2.5], [1.33, 4.19, 9.8], [7.06, 8.03, 6.48], [1.66, 4.66, 3.66], [2.14, 9.11, 4.81], [4.03, 9.11, 0.84], [0.35, 0.68, 0.07], [10.12, 8.74, 10.59], [4.82, 8.35, 7.94], [10.64, 4.48, 6.41], [8.49, 8.21, 3.2], [6.32, 10.37, 7.28], [8.89, 4.62, 0.92], [6.64, 2.16, 6.15], [10.16, 6.16, 4.33], [4.65, 6.6, 1.18], [8.44, 7.75, 8.86], [8.38, 3.81, 5.22], [11.11, 7.32, 1.67], [4.46, 1.46, 7.69], [2.25, 2.88, 7.45], [10.28, 1.26, 2.45], [8.2, 1.39, 4.33], [3.83, 4.39, 11.03], [6.47, 5.36, 6.77], [10.59, 2.44, 4.68], [6.14, 4.29, 4.48], [9.38, 9.32, 6.8], [9.15, 0.54, 8.98], [6.81, 1.09, 10.12], [0.58, 7.02, 6.22], [6.21, 8.46, 2.07], [0.27, 1.88, 8.74], [3.23, 10.24, 9.81], [10.21, 10.89, 4.67], [7.65, 3.32, 2.85], [2.6, 2.22, 10.07], [3.35, 7.56, 9.97], [0.09, 6.43, 8.74], [4.81, 5.82, 8.71], [3.05, 2.2, 3.03], [0.99, 8.9, 8.09], [4.49, 3.72, 6.4], [3.94, 10.87, 3.58], [7.36, 6.07, 2.52], [9.49, 2.12, 7.0], [5.99, 3.44, 8.47], [1.75, 3.67, 1.28], [8.89, 0.35, 0.53], [5.62, 1.85, 3.85], [10.72, 9.89, 1.71], [7.64, 9.79, 10.13], [3.37, 1.46, 5.39], [6.18, 4.41, 0.96], [4.81, 9.2, 5.42], [7.37, 5.34, 9.4], [4.5, 6.22, 5.27], [9.12, 6.62, 6.65], [2.61, 6.82, 7.6], [8.06, 7.58, 0.45], [3.84, 8.17, 3.23]], "Si": [[3.03, 8.97, 10.72], [3.64, 9.43, 4.3], [7.61, 7.64, 2.03], [2.58, 3.72, 2.75], [1.03, 7.32, 7.87], [4.68, 5.0, 1.14], [5.73, 8.99, 6.73], [10.42, 0.32, 1.14], [8.55, 8.47, 10.3], [3.9, 7.13, 8.52], [9.76, 3.24, 5.81], [9.81, 1.16, 3.98], [9.79, 2.01, 8.61], [1.57, 2.82, 8.9], [2.41, 3.62, 10.93], [4.11, 1.34, 3.94], [8.54, 8.05, 7.24], [4.68, 8.06, 1.85], [5.27, 4.92, 5.67], [10.45, 6.03, 5.91], [8.12, 0.21, 10.26], [5.47, 2.63, 7.13], [0.03, 8.62, 0.74], [7.05, 2.77, 4.4], [6.22, 5.1, 8.36], [7.59, 4.57, 1.87], [2.97, 1.48, 6.93]]}}, "density": {"method": "The volume that VASP's r²SCAN+rVV10 gave after the learned potential's quench.", "known_error": "It was 4% from the measured density (root mean square) in 45 oxide glasses and dense films.", "g_per_cm3": 2.63}, "thermal_conductivity": {"method": "Calculated by the harmonic theory of Allen and Feldman, in r²SCAN+rVV10 without spin, by our plane-wave PAW DFT code. That relaxed the cell's atoms again at its volume, to 0.003 eV/Å, and found its force constants by perturbation theory, at 500 eV and Γ. They were interpolated to 4×4×4 wavevectors, with the long-ranged forces of the Born charges. A mode's diffusivity sums its couplings to the others by the heat flux, and we gave that sum's delta function a Gaussian's standard deviation of 1.4 meV, which is four spacings of the lower half of the modes. The modes have Bose–Einstein statistics, and the structure is frozen at every temperature. Anharmonicity, the long free paths of sound waves, any electrons' heat and a film's interfaces are left out.", "known_error": "It usually reads low, and it failed its check on films. For about 55 bulk oxide glasses at room temperature, it gave a median 0.8 of the measured value, and 0.65 to 1.1 for eight in ten. About a quarter of those were measured as diffusivities, which we multiplied by our own heat capacities. For 19 oxide and nitride films the median was 0.8 too, but that range was 0.5 to 1.6, and it predicted the changes between one laboratory's films no better than assuming none. In–Zn and In–Ga–Zn oxides read 0.45 to 0.75, and no oxide of Hf or Zr could be checked. Other temperatures are nearly unchecked, and the cold values can be much lower still, as Si₃N₄'s was at 100 K.", "at_300_k_w_per_m_k": 0.912, "along_x_y_and_z_at_300_k_w_per_m_k": [0.981, 0.833, 0.922], "by_temperature_w_per_m_k": {"100 K": 0.481, "150 K": 0.655, "200 K": 0.771, "250 K": 0.852, "300 K": 0.912, "400 K": 0.992, "500 K": 1.04, "600 K": 1.07}}, "dielectric_response": {"method": "Perturbation theory in r²SCAN+rVV10 by our DFT code, on a shifted 2×2×2 mesh, with the ions' part from the harmonic modes at Γ. One soft mode can dominate that part in a cell.", "known_error": "These weren't themselves checked against measurements. In 356 oxide cells both constants were a median 2% above those of a method in VASP, whose static constant erred by about 25% against measured oxides. That one was 1.6 to 1.8 times too high for five of nine films with much La or Zr, and only 0.4 to 0.6 of the four highest measured constants, those of Nb₂O₅, SrTa₂O₆, LaLuO₃ and a bismuth borate.", "electronic_dielectric_constant": 2.49, "static_dielectric_constant": 6.32, "mean_born_charges_e": {"Ca": 2.36, "O": -1.71, "Si": 3.17}}, "run_times": ["r²SCAN+rVV10 relaxation, perturbation theory with a field and Allen–Feldman sums in our DFT code (101 atoms): 377 s on 16 vCPUs (AMD EPYC)."]}